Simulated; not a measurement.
{"formula": "Cu2HfSn", "space_group": "P6_3/mmc", "property": "relaxed structure and formation energy", "method": {"name": "r²SCAN", "program": "dft", "known_error": "On alloys and other crystals with few anions or none in our tests, it missed measured formation enthalpies by 0.05 eV per atom and volumes by 1.5% on average. Its competing phases and elements may have used any of our builds. Put on one zero, their energies agreed within 0.13 meV per atom in nine of ten, but about one magnetic run in fifty ended in another state."}, "notes": ["A learned potential took the relaxation's first steps, and DFT finished it. No distortion of lower symmetry was looked for, except any that an order of spins or orbitals brings, so the crystal may be unstable against one.", "The values with spin–orbit coupling rest on a further run, with no atom moved. All the others leave it out.", "The hull is built from a list of measured and predicted phases of these elements, in the same method. Most of those were relaxed by a learned potential and then loosely by DFT, which in a few left the potential's cell as it was.", "In our tests the cohesive energies of 22 transition metals missed by 0.4 eV per atom on average, and a compound carries its elements' errors in proportion.", "The states at the Fermi level are averaged over about 0.1 eV.", "The formation energy is relative to fcc Cu, hcp Hf and grey Sn.", "Our list of phases has no other structure of this formula, so none was compared.", "r²SCAN puts grey tin, the reference for Sn, about 0.1 eV per atom too far below white tin, the metal (against the real difference in Mehl et al., arXiv:2010.07168). So a metal's formation energy can be about 0.1 eV too high for each Sn atom, as our fit to measured intermetallics also finds, with a wide scatter. That changes its energy above the hull only where elemental Sn is a competing phase."], "values": {"formation_energy_eV_per_atom": -0.222, "energy_above_hull_meV_per_atom": 0, "cohesive_energy_eV_per_atom": 4.57, "band_gap_eV": 0.0, "states_at_fermi_level_per_eV_per_atom": 0.2, "unenhanced_sommerfeld_coefficient_mJ_per_K2_per_mol_of_atoms": 0.47, "density_g_per_cm3": 10.63, "volume_Å3_per_atom": 16.57, "magnetic_order": "none", "formation_energy_with_spin_orbit_eV_per_atom": -0.219, "band_gap_with_spin_orbit_eV": 0.0, "states_at_fermi_level_with_spin_orbit_per_eV_per_atom": 0.21, "dimensions_of_bonding": 3, "is_polar": false, "nearest_neighbours_Å": {"Cu–Cu": 2.46, "Cu–Sn": 2.61, "Cu–Hf": 2.76}, "neighbours": {"Cu": "4 Cu (1 at 2.46 and 3 at 3.01 Å), 3 Sn at 2.61 Å and 4 Hf (3 at 2.76 and 1 at 2.96 Å)", "Hf": "8 Cu (6 at 2.76 and 2 at 2.96 Å) and 6 Sn at 3.24 Å", "Sn": "6 Cu at 2.61 Å and 6 Hf at 3.24 Å"}, "lowest_mixture_of_other_formulas": [{"formula": "HfCuSn", "space_group": "P6_3mc", "share_of_atoms": 0.75, "formation_energy_eV_per_atom": -0.292, "structure_is_from": "the Materials Project"}, {"formula": "Cu", "share_of_atoms": 0.25}], "energy_above_that_mixture_meV_per_atom": -3}, "structure": {"cell": {"a": 4.273, "c": 8.384}, "sites": [["Cu", "4f", "1/3", "2/3", 0.6032], ["Hf", "2c", "1/3", "2/3", 0.25], ["Sn", "2a", 0, 0, 0]], "relaxed_in": "r²SCAN", "before_relaxation": {"source": "a calculated one from the Alexandria database", "space_group": "P6_3/mmc", "cell": {"a": 4.316, "c": 8.419}, "sites": [["Cu", "4f", "1/3", "2/3", 0.6035], ["Hf", "2c", "1/3", "2/3", 0.25], ["Sn", "2a", 0, 0, 0]]}}, "notes_on_the_results": {"notes": ["The relaxed crystal is itself among the listed phases, one from Alexandria.", "No lower state came from starting with parallel spins.", "Its electrons could fill whole bands, but these overlap the next by at least 0.99 eV."]}, "run_times": {"relaxation_and_ground_state": ["The learned potential PET-MAD, first guess at the structure, which DFT may not use (8 atoms): 14 s on 4 vCPUs (AMD EPYC).", "r²SCAN single point, 4 runs (8 atoms): from 5 s (320 k-points, light settings) to 10 s (320 k-points, spin-polarised, light settings) on 4 vCPUs, summing to 31 s.", "r²SCAN single point (8 atoms, 864 k-points): 9 s on 16 vCPUs (AMD EPYC).", "r²SCAN relaxation (8 atoms, 405 k-points, 5 steps): 15 s on 4 vCPUs (AMD EPYC).", "r²SCAN single point with band energies (8 atoms, 405 k-points, bands at 147 k-points): 34 s on 4 vCPUs (Intel Xeon Platinum 8259CL).", "r²SCAN single point with density of states (8 atoms, 196 k-points, 1,568-point k-mesh for the density of states): 10 s on 4 vCPUs (AMD EPYC 9R45).", "r²SCAN+SOC single point with density of states (8 atoms, 196 k-points, 1,568-point k-mesh for the density of states): 21 s on 16 vCPUs (Intel Xeon).", "Together these used 15 vCPU-minutes."]}}